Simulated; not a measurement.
{"material": "amorphous Ge₃₈In₁₂Te₅₀", "nominal_atomic_percent": {"Ge": 38.0, "In": 12.0, "Te": 50.0}, "how_its_cells_were_made": "A learned potential (a NEP) cooled 6 melts of about 100 atoms (starting temperature 1200 K) at 0.7 to 2.1 K/ps, under 0.3 GPa, and another, PET-MAD, annealed them. VASP, in r²SCAN+rVV10 without spin, then relaxed each glass's atoms and volume at 0 K. The melts were cooled under a load, which was chosen to bring six trial glasses near their measured densities. So fast a quench leaves more disorder than a real glass has, and the composition may really crystallise or unmix.", "cell": "Number 4 of 6. One cell's values scatter about the glass's.", "atoms_in_the_cell": {"Ge": 38, "In": 12, "Te": 50}, "structure": {"method": "A learned potential's quench, last relaxed in r²SCAN+rVV10 by our DFT code.", "cubic_cell_side_angstrom": 14.591, "positions_angstrom": {"Ge": [[13.3, 5.22, 6.25], [5.92, 6.08, 3.58], [1.91, 3.44, 3.92], [3.38, 10.01, 12.47], [8.95, 14.03, 6.56], [7.81, 12.82, 2.42], [4.72, 5.16, 1.57], [7.6, 5.99, 13.86], [14.55, 10.22, 13.82], [12.33, 10.48, 3.15], [7.22, 2.05, 9.15], [0.99, 4.01, 6.22], [7.76, 4.12, 0.83], [8.35, 9.45, 4.96], [0.0, 14.21, 4.03], [0.5, 12.96, 7.46], [12.82, 9.14, 12.07], [13.86, 4.03, 13.76], [11.17, 7.17, 12.9], [12.23, 7.92, 3.16], [5.54, 3.06, 0.37], [10.97, 5.82, 1.84], [10.33, 4.87, 12.54], [4.42, 9.19, 6.8], [13.26, 2.14, 1.04], [5.93, 14.28, 13.56], [3.71, 13.9, 10.17], [4.9, 10.01, 4.39], [9.37, 5.36, 7.08], [9.45, 1.02, 8.45], [0.75, 7.26, 12.03], [8.64, 0.67, 2.18], [4.77, 3.25, 12.42], [7.79, 11.73, 6.46], [11.27, 1.37, 12.43], [8.06, 5.12, 11.46], [0.89, 3.88, 9.95], [5.26, 10.86, 10.64]], "In": [[2.65, 1.97, 7.35], [0.78, 8.64, 8.58], [11.08, 2.37, 4.99], [11.95, 13.21, 0.14], [5.22, 4.95, 5.88], [5.2, 6.12, 11.1], [2.16, 7.43, 4.09], [3.13, 13.2, 2.34], [11.53, 9.22, 7.54], [8.18, 8.61, 9.11], [11.29, 13.47, 5.43], [9.49, 12.69, 11.61]], "Te": [[11.05, 10.92, 13.15], [10.25, 3.43, 0.26], [5.47, 11.38, 7.9], [14.1, 7.6, 5.08], [3.47, 3.95, 9.33], [3.62, 0.8, 12.51], [2.24, 14.08, 5.65], [10.39, 6.87, 9.19], [1.88, 10.54, 6.9], [1.28, 0.25, 9.4], [6.64, 8.57, 2.9], [8.32, 1.46, 4.95], [13.05, 11.31, 5.54], [2.84, 8.08, 10.43], [9.71, 10.9, 2.77], [8.25, 4.9, 3.3], [4.31, 2.55, 4.67], [9.31, 14.29, 14.0], [6.95, 8.96, 11.54], [10.92, 3.19, 7.85], [6.82, 13.06, 10.9], [7.34, 2.44, 11.8], [12.46, 3.8, 11.44], [14.11, 6.13, 8.94], [1.15, 1.49, 2.24], [13.69, 0.4, 13.35], [13.34, 0.9, 6.11], [2.1, 5.37, 2.05], [9.52, 11.05, 8.5], [9.26, 7.85, 0.04], [6.96, 7.72, 6.77], [2.72, 6.12, 6.58], [13.11, 6.45, 0.09], [5.26, 0.58, 8.19], [5.14, 6.99, 14.27], [2.75, 9.91, 2.92], [7.22, 11.2, 0.42], [12.6, 4.15, 3.46], [13.29, 10.31, 9.56], [1.46, 11.9, 12.41], [11.24, 14.4, 10.07], [11.41, 14.59, 2.71], [14.12, 11.74, 1.51], [10.51, 7.78, 5.19], [1.83, 8.36, 14.3], [4.65, 11.99, 14.38], [1.59, 4.69, 12.52], [5.73, 12.57, 4.11], [5.54, 0.8, 1.67], [6.95, 4.52, 8.16]]}}, "density": {"method": "The volume that VASP's r²SCAN+rVV10 gave after the learned potential's quench.", "known_error": "It was about 4% under the measured density in 32 chalcogenide glasses and films.", "g_per_cm3": 5.62}, "thermal_conductivity": {"method": "Calculated by the harmonic theory of Allen and Feldman, in r²SCAN+rVV10 without spin, by our plane-wave PAW DFT code. That relaxed the cell's atoms again at its volume, to 0.003 eV/Å, and found its force constants by perturbation theory, at 300 eV and Γ. They were interpolated to 4×4×4 wavevectors. The long-ranged forces of the Born charges are left out in this cell, where the filled and empty levels at that k-point, which may be a defect's, lie within 0.5 eV, and the levels there are smeared by 0.05 eV. A mode's diffusivity sums its couplings to the others by the heat flux, and we gave that sum's delta function a Gaussian's standard deviation of 0.32 meV, which is four spacings of the lower half of the modes. The modes have Bose–Einstein statistics, and the structure is frozen at every temperature. Anharmonicity, the long free paths of sound waves, any electrons' heat and a film's interfaces are left out.", "known_error": "It usually reads low, and it failed its check on changes. For about 35 chalcogenide glasses and films at room temperature, it gave a median of about 0.75 of the measured value, and 0.6 to 1.15 for eight in ten. Most bulk selenides read about 0.7, as did Ge₂Sb₂Te₅, the best-measured film, while one laboratory's films and two Te-rich glasses mostly read high. It followed the changes among bulk Ge–Ga–Se glasses, but among like tellurides it did worse than assuming none. Other temperatures are unchecked, and many such glasses soften or crystallise below 600 K.", "at_300_k_w_per_m_k": 0.166, "along_x_y_and_z_at_300_k_w_per_m_k": [0.161, 0.174, 0.164], "by_temperature_w_per_m_k": {"100 K": 0.154, "150 K": 0.162, "200 K": 0.164, "250 K": 0.166, "300 K": 0.166, "400 K": 0.167, "500 K": 0.168, "600 K": 0.168}}, "notes_on_the_results": {"remarks": ["1 of the 6 melts showed Bragg peaks at first, and ended amorphous only when cooled again, faster."]}, "run_times": ["r²SCAN+rVV10 relaxation, perturbation theory and Allen–Feldman sums in our DFT code (100 atoms): 1,093 s on 16 vCPUs (AMD EPYC)."]}